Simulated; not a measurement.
{"formula": "Zn2Mo3O8", "space_group": "P6_3mc", "property": "the gap in a hybrid that is tuned to an exact condition in this crystal", "method": {"name": "an optimally tuned hybrid, starting from the crystal as relaxed in r²SCAN+U (U = 2.7 eV on Mo)", "program": "Our DFT code; Quantum ESPRESSO 7.5 and the patched development version 8.0dev_s227 for the tuning; Wannier90 4.0.3", "run_in": "an optimally tuned hybrid with spin–orbit coupling", "in_general": "It is a PBE-based variant of Wing et al.'s hybrid (arXiv:2012.03278). Exact exchange has a share 1/ε∞ at long range. At short range it is tuned until removing an electron from a valence Wannier function costs its level's depth. Elements beyond Ni bring spin–orbit coupling. On 16 simple solids' measured cells, ours missed measured gaps by 0.13 eV on average, 0.4 at worst, allowing for omitted zero-point motion. Quantum ESPRESSO gives the energies, Wannier90 the function, pydefect the images' term and our DFT code the bands. Our own scripts find the share and the function's level and spread, and take spin–orbit coupling and off-mesh edges from a simpler hybrid.", "caveats": ["With r²SCAN's permittivity in place of a hybrid's, this version's gaps lay 0.1 eV under the published method's on average in 16 solids, and 0.3 eV under at most."]}, "caution": "Some of these results are doubtful; see the notes after them.", "values": {"band_gap_by_the_optimally_tuned_hybrid_in_eV": 2.96, "excess_of_the_least_direct_gap_over_the_band_gap_by_the_optimally_tuned_hybrid_in_eV": 0.01, "tuned_share_of_exact_exchange_at_short_range_in_%": 16.6, "spread_of_the_Wannier_function_that_it's_tuned_on_in_Å²": 2.61}, "structure": {"cell": {"a": 5.773, "c": 9.91}, "sites": [["Zn", "2b", "1/3", "2/3", 0], ["Zn", "2b", "1/3", "2/3", 0.4318], ["Mo", "6c", 0.1454, 0.8546, 0.6982], ["O", "2a", 0, 0, 0.0554], ["O", "2b", "1/3", "2/3", 0.8039], ["O", "6c", 0.1669, 0.8331, 0.3146], ["O", "6c", 0.4882, 0.5118, 0.5831]], "relaxed_in": "r²SCAN+U (U = 2.7 eV on Mo)", "starting_structure": "a measured one from the Crystallography Open Database"}, "notes_on_the_results": {"notes": ["The crystal as relaxed in r²SCAN+U was calculated, with no atom moved, in a hybrid based on PBE whose share of exact exchange changes smoothly with the distance between electrons, from one value to another, and is half-way at 1.3 Å. That distance, set by a range parameter of 0.2 per bohr, is held fixed. Quantum ESPRESSO and Wannier90 tuned the share, and our DFT code gave the bands.", "At long range the share is 16.1%, the inverse of the electronic permittivity, which by perturbation theory in r²SCAN is 6.21, the mean of the principal values 4.51, 7.06 and 7.06. One share is a rough description of screening that differs so much by direction.", "The share at short range was tuned on a Wannier function of the topmost isolated valence bands (37 per formula unit). Of the functions nearest to Mo, which make up 75% of the levels near the valence top, it had the highest mean level in a first trial. Its centre is 1.26 Å from Mo and 1.27 Å from another Mo, and its spread is 2.61 Å².", "In exact theory, taking an electron out of the highest filled level costs just that level's depth. A solid's bands are too spread out to show whether a hybrid obeys this, so it is asked of the function. In a cell of 78 atoms, with 0.35 eV added for the hole's periodic images, taking the electron out cost 0.01 eV more than the depth at a share of 16%, and 0.19 eV less than the depth at a share of 26%. A straight line through those gives the tuned share, 16.6%. An error of a tenth in the images' term would move that by 1.7 points.", "Band gap in the tuned hybrid, with spin–orbit coupling: 2.96 eV, indirect, from a point near k = (0.42, 0.17, 0) to M. At their nearest, the two edges' k-points lie 0.18 Å⁻¹ apart. The least direct gap is 2.97 eV, at a point near k = (0.42, 0, 0). Without the coupling the band gap is 2.97 eV. Here k is in the reciprocal axes of the conventional cell.", "With no exact exchange and no spin–orbit coupling, r²SCAN gives this structure a gap of 1.92 eV."]}, "run_times": {"this_calculation": ["Our DFT code, r²SCAN single point, 2 runs (26 atoms): 19 s (48 k-points) and 20 s (196 k-points) on 4 vCPUs.", "Our DFT code, r²SCAN single point with band energies (26 atoms, 48 k-points, bands at 50 k-points): 18 s on 16 vCPUs (AMD EPYC).", "Our DFT code, r²SCAN single point with band energies (26 atoms, 48 k-points, bands at 24 k-points): 24 s on 4 vCPUs (AMD EPYC).", "Our DFT code, r²SCAN DFPT permittivity and Born charges with their ground state (26 atoms, 75 k-points, further k-points of its own for the field's response): 26 s on 16 vCPUs (Intel Xeon).", "pydefect, image-charge correction: 3 s on 4 vCPUs (AMD EPYC).", "Our DFT code, PBE-based global hybrid single point with band energies (26 atoms, 48 k-points, bands at 5 k-points): 2.6 min on 16 vCPUs (Intel Xeon).", "Our DFT code, range-separated hybrid single point (26 atoms, 48 k-points): 52 s on 16 vCPUs (Intel Xeon).", "Our DFT code, r²SCAN+SOC single point with band energies (26 atoms, 32 k-points, with a search for the band edges over many further k-points): 63 s on 16 vCPUs (Intel Xeon).", "Our DFT code, PBE-based global hybrid+SOC single point with band energies (26 atoms, 48 k-points, bands at 3 k-points): 14 min on 16 vCPUs (Intel Xeon)."]}}